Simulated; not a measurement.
{"formula": "Y5Co5Ga", "space_group": "Cmcm", "property": "altermagnetism and spin splitting", "method": {"name": "r²SCAN", "program": "dft", "known_error": "Its classing of a given order agreed with a second analysis for all 137 antiferromagnets in our tests, so it is as sure as the calculated order and structure."}, "notes": ["These values belong to the calculated collinear order, which may well not be the real one, and another order would have others.", "The remaining notes are on the crystal's structure and ground state.", "r²SCAN puts the magnetic metals Cr, Fe and Co too low in energy beside many of their compounds, so one that has been made can seem unstable, most of all where that element is among its competing phases.", "r²SCAN can give a metal moments that are too large, or that the real one lacks, and can choose the wrong order."], "structure": {"cell": {"a": 4.232, "b": 10.272, "c": 20.062}, "sites": [["Y", "4c", 0, 0.269, 0.25], ["Y", "8f", 0, -0.0168, 0.1547], ["Y", "8f", 0, 0.2734, 0.0662], ["Co", "4c", 0, 0.5744, 0.25], ["Co", "8f", 0, 0.3234, 0.6519], ["Co", "8f", 0, 0.4348, 0.5536], ["Ga", "4a", 0, 0, 0]], "relaxed_in": "r²SCAN", "starting_structure": "a measured one from the Crystallography Open Database"}, "values": {"is_altermagnet": false, "largest_spin_moment_within_a_sphere_μB": 1.45, "best_other_order_less_best_altermagnet_meV_per_magnetic_atom": -42}, "ground_state": {"method": "r²SCAN", "program": "dft", "energy_above_hull_meV_per_atom": 51, "magnetic_order": "antiferromagnetic"}, "notes_on_the_results": {"notes": ["In the calculated order, spins are parallel out to 4.81 Å, and opposed in all of the Co3–Co3 pairs at 4.85 Å and in all of the Co2–Co3 pairs at 4.93 Å. An element's sites are numbered as they come in the structure. The real crystal's pattern can be another.", "It isn't an altermagnet, since a translation takes one spin's atoms to the other's, which makes the two spins' bands the same at every k-point. Of the orders that were searched, the best altermagnet lies 42 meV per Co higher. That compares the best order of each sort on the structure and k-points of the search's rougher runs, and so leaves out what each gains by relaxing."]}}